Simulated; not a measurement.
{"formula": "AgIn2PSe2", "space_group": "I-4m2", "property": "Seebeck coefficient against doping and temperature", "of": {"carriers": "electrons"}, "method": {"name": "Boltzmann equation at a constant relaxation time, on r²SCAN's bands with spin–orbit coupling and without rVV10", "program": "The DFT code and BoltzTraP2 26.3.1", "known_error": "In our tests on 18 doped crystals with gaps under 1 eV in r²SCAN, it missed 76 measured coefficients by 24 μV/K in the median, and nine in ten by under 100. Our checks add no k-points between the lines that a note describes, so a value can occasionally be off by several times what they show, above all where many bands cross near an edge, as in a supercell."}, "notes": ["The undoped values hang on the gap, and the coefficient above all on the assumption that electrons and holes have the same relaxation time. At 300 K they hold only for a perfect crystal, since a real one's defects can outnumber so few carriers.", "Each mass is that of one parabolic band with as many electrons and the same conductivity or Seebeck coefficient. Those are of the electrons alone, and count the undoped crystal's own among them.", "The values without an axis are for grains of all orientations side by side.", "While one sign of carrier conducts, the coefficient depends on how the relaxation time changes with energy, and not on its length. The second set of values has scattering in proportion to the density of states, which in doped crystals missed measurements by more, nearly always falling short, and sometimes had the wrong sign.", "The highest power factor is sought among the dopings of 10¹⁷ to 10²¹ per cm³ that give the coefficient the carriers' own sign, and leave the Fermi level within 0.5 eV of the gap.", "Doping only moves the Fermi level in the static crystal's bands, which is crude at 10²¹ per cm³. Phonon drag and polarons are left out, and whether the crystal can be so doped or so heated isn't calculated.", "The remaining notes are on the crystal's structure and ground state.", "r²SCAN+rVV10 puts Cu's and Ag's filled d levels too high, so such a compound's gap is typically 0.6 to 1.1 eV too narrow, and can close."], "caution": "Some of these results are doubtful; see the notes after them.", "structure": {"cell": {"a": 4.18, "c": 18.456}, "sites": [["Ag", "2a", 0, 0, 0], ["In", "4e", 0, 0, 0.3289], ["P", "2c", 0, 0.5, 0.25], ["Se", "4f", 0, 0.5, 0.5865]], "relaxed_in": "r²SCAN+rVV10", "starting_structure": "a calculated one, made by putting other elements into a structure from the Materials Project or the Crystallography Open Database and relaxing it with the learned potential PET-OMat"}, "values": {"net_doping_per_cm3": [1e+18, 1e+19, 1e+20, 1e+21], "seebeck_coefficient_microvolt_per_K": {"300 K": [-160, -54, null, null], "600 K": [-226, -105, null, null], "900 K": [-156, -142, null, null]}, "seebeck_coefficient_with_scattering_by_density_of_states_microvolt_per_K": {"300 K": [-104, -15, null, null], "600 K": [-170, -41, null, null], "900 K": [-140, -70, null, null]}, "seebeck_coefficient_by_axis_microvolt_per_K": {"a": {"300 K": [-158, -53, null, null], "600 K": [-222, -104, null, null], "900 K": [-145, -140, null, null]}, "c": {"300 K": [-163, -56, null, null], "600 K": [-234, -109, null, null], "900 K": [-184, -149, null, null]}}, "conductivity_over_relaxation_time_1e18_per_ohm_m_s": {"300 K": [0.36, 2.5, null, null], "600 K": [0.35, 2.4, null, null], "900 K": [0.91, 2.3, null, null]}, "conductivity_over_relaxation_time_by_axis_1e18_per_ohm_m_s": {"a": {"300 K": [0.39, 2.7, null, null], "600 K": [0.38, 2.5, null, null], "900 K": [0.98, 2.4, null, null]}, "c": {"300 K": [0.29, 2.2, null, null], "600 K": [0.29, 2.0, null, null], "900 K": [0.75, 2.0, null, null]}}, "undoped_seebeck_coefficient_microvolt_per_K": {"300 K": -453, "600 K": -216, "900 K": -144}, "undoped_seebeck_coefficient_with_scattering_by_density_of_states_microvolt_per_K": {"300 K": -535, "600 K": -242, "900 K": -150}, "undoped_seebeck_coefficient_by_axis_microvolt_per_K": {"a": {"300 K": -449, "600 K": -207, "900 K": -131}, "c": {"300 K": -463, "600 K": -240, "900 K": -181}}, "undoped_conductivity_over_relaxation_time_1e18_per_ohm_m_s": {"300 K": 0.002, "600 K": 0.16, "900 K": 0.81}, "undoped_conductivity_over_relaxation_time_by_axis_1e18_per_ohm_m_s": {"a": {"300 K": 0.0022, "600 K": 0.17, "900 K": 0.88}, "c": {"300 K": 0.0016, "600 K": 0.13, "900 K": 0.66}}, "undoped_carriers_of_each_sign_per_cm3": {"300 K": 4700000000000000.0, "600 K": 4.6e+17, "900 K": 3e+18}, "fermi_level_above_the_conduction_band_bottom_eV": {"300 K": [0.04, 0.2, null, null], "600 K": [0.0, 0.18, null, null], "900 K": [0.03, 0.15, null, null]}, "conductivity_mass_in_electron_masses": {"300 K": [0.079, 0.11, null, null], "600 K": [0.094, 0.12, null, null], "900 K": [0.12, 0.13, null, null]}, "seebeck_mass_in_electron_masses": {"300 K": [0.067, 0.084, null, null], "600 K": [0.075, 0.089, null, null], "900 K": [0.088, 0.096, null, null]}, "highest_power_factor_over_relaxation_time_1e10_W_per_m_K2_s": {"300 K": 0.93, "600 K": 2.6, "900 K": 5.0}, "doping_at_that_power_factor_per_cm3": {"300 K": 2e+18, "600 K": 7e+18, "900 K": 3e+19}, "seebeck_coefficient_at_that_power_factor_microvolt_per_K": {"300 K": -133, "600 K": -122, "900 K": -104}, "gap_of_these_bands_eV": 0.32}, "ground_state": {"method": "r²SCAN+rVV10", "program": "dft", "energy_above_hull_meV_per_atom": 16, "magnetic_order": "none"}, "notes_on_the_results": {"notes": ["The undoped crystal's own electrons and holes change the coefficient by 10 μV/K or more up to 10¹⁸ per cm³ at 600 K and up to 10¹⁸ at 900 K, and the second set's often at heavier doping and lower temperature too. Those values hang on the gap, and on giving electrons and holes the same relaxation time. r²SCAN usually makes a gap too narrow. HSE06 gives these bands a gap of 0.81 eV.", "The bands have a gap of 0.32 eV, against a gap of 0.37 eV without spin–orbit coupling.", "Within 0.3 eV of their bottom, the conduction bands have minima at Γ (one valley).", "The sums count the calculated bands' states within 1.2 eV of the band edges, with BoltzTraP2's limit on the Fermi function's argument (fd._FD_XMAX) set to 60. For the second set, our script finds the mean squared velocity at each energy in bins of 0.005 meV, on up to eight randomly shifted k-meshes.", "BoltzTraP2 interpolated the bands from 377 k-points that symmetry leaves distinct, and misses further points near the edges by about 1 meV. The crystal's lattice planes lie up to 9.2 Å apart, so each k-point near a band edge was put on a line of 12 across the zone, at right angles to those planes. As a check, the sums were repeated with lines of half as many, and with a Fourier series that is smoother from one line to the next, each time with other random shifts. That changes the given tables of Seebeck coefficients and conductivities by 3% or less, with a coefficient's size taken as at least 86 μV/K and at most 500.", "A null Seebeck coefficient at one doping is where the Fermi level would lie over 0.5 eV beyond the gap, which wasn't calculated."]}, "run_times": {"this_property": ["r²SCAN single point, 2 runs (6 atoms): 8 s (64 k-points) and 12 s (243 k-points) on 4 vCPUs (AMD EPYC).", "r²SCAN single point with band energies, 3 runs (6 atoms, 144 k-points): from 10 s (bands at 3 k-points) to 20 s (bands at 92 k-points) on 4 vCPUs (AMD EPYC), summing to 41 s.", "r²SCAN+SOC single point with band energies, 3 runs (6 atoms, 147 k-points): from 16 s (bands at 30 k-points) to 25 s (bands at 96 k-points) on 16 vCPUs (AMD EPYC), summing to 63 s.", "r²SCAN+SOC single point with band energies, 2 runs (6 atoms, 147 k-points): 24 s (bands at 15 k-points) and 2.6 min (bands at 217 k-points) on 4 vCPUs.", "BoltzTraP2, band interpolation and Boltzmann transport, 3 runs (6 atoms, 8 bands): from 12 s to 18 s (both of those: 377 irreducible k-points) on 4 vCPUs (AMD EPYC), summing to 45 s.", "BoltzTraP2, band interpolation and search for valleys (6 atoms, 8 bands, 166 irreducible k-points): 10 s on 4 vCPUs (AMD EPYC).", "Together these used 36 vCPU-minutes."]}}